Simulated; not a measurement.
{"formula": "Sm2OS2", "space_group": "P2_1/c", "property": "effective masses", "method": {"name": "r²SCAN without spin–orbit coupling or phonons, as the bare bands' conductivity masses, averaged over each edge's carriers at 300 K", "program": "Our DFT code and BoltzTraP2 26.3.1", "known_error": "We have no test with 4f electrons in the core, and in our tests against HSE06 with spin–orbit coupling, r²SCAN's mean masses were 8% off for the electrons of 12 semiconductors and 13% off for the holes of nine, which were mostly too light."}, "notes": ["A carrier's mass is the harmonic mean over directions.", "The distance to the next band is the least at one k-point, among the states within 0.1 eV of the edge.", "Real 4f levels, which are left out, can lie within the gap, and then take the place of a band edge.", "Coordinates of k are in the reciprocal axes of the conventional cell.", "The remaining notes are on the crystal's structure and ground state.", "Sm is calculated as trivalent, with its 4f electrons held in the core, so their moment and levels are left out. Its PAW file is pslibrary's, regenerated with an added f projector that was set by agreement with VASP.", "Sm's empty 4f level may really lie below the conduction band, and narrow the gap.", "The gap in r²SCAN is usually too narrow, unless a real 4f level lies inside it."], "caution": "The crystal's structure or ground state is in some doubt; see the notes after the results.", "structure": {"cell": {"a": 8.442, "b": 7.071, "c": 6.998, "beta": 99.01}, "sites": [["Sm", "4e", 0.079, 0.1389, 0.3173], ["Sm", "4e", 0.362, 0.5549, 0.249], ["O", "4e", 0.117, 0.0875, 0.6493], ["S", "4e", 0.1777, 0.6401, 0.5681], ["S", "4e", 0.4224, 0.2237, 0.4706]], "relaxed_in": "r²SCAN", "starting_structure": "a calculated one from the Materials Project"}, "values": {"electron_mass_mₑ": 2.2, "electron_masses_by_direction_mₑ": {"along b": 1.2, "at 4° from c": 1.9, "at 4° from the normal to the bc plane": 15}, "electron_density_of_states_mass_mₑ": 4.0, "effective_density_of_conduction_states_at_300_K_per_cm3": 2e+20, "conduction_bottom_at": "near k = (0.46, 0.37, −0.02)", "distance_to_the_next_conduction_band_eV": 0.0, "hole_mass_mₑ": 1.1, "hole_masses_by_direction_mₑ": {"at 11° from c": 0.5, "along b": 2.8, "at 11° from the normal to the bc plane": 3.3}, "hole_density_of_states_mass_mₑ": 1.4, "effective_density_of_valence_states_at_300_K_per_cm3": 4.3e+19, "valence_top_at": "Γ", "distance_to_the_next_valence_band_eV": 0.15}, "ground_state": {"method": "r²SCAN", "program": "our DFT code", "energy_above_hull_meV_per_atom": 4, "magnetic_order_without_4f_moments": "none"}, "notes_on_the_results": {"notes": ["The remaining notes are on the crystal's structure and ground state.", "Learned potentials relaxed some other structures of this formula and put them higher, and DFT didn't calculate them, so one may still be lower."]}, "run_times": {"this_property": ["Our DFT code, r²SCAN single point with band energies, 6 runs (20 atoms, 24 k-points): from 13 s (bands at 40 k-points) to 32 s (bands at 240 k-points) on 16 vCPUs (AMD EPYC), summing to 2.5 min.", "Our DFT code, r²SCAN single point with band energies (20 atoms, 24 k-points, bands at 1 k-point): 11 s on 4 vCPUs (AMD EPYC).", "BoltzTraP2, band interpolation and Boltzmann transport (20 atoms, 6 bands, 777 irreducible k-points): 19 s on 4 vCPUs (AMD EPYC).", "Together these used 41 vCPU-minutes."]}}